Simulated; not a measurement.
{"formula": "Sm4O4Se3", "space_group": "Amm2", "property": "refractive index and optical absorption", "method": {"name": "r²SCAN by independent particles, moved to HSE06's gap, without excitons, local fields, phonons or spin–orbit coupling", "program": "our DFT code"}, "notes": ["Local fields, which are strong in a molecule or a molecular ion, would lower the index most along its bonds, and can halve the birefringence. The 4f electrons of Sm are held in the core, so every transition from or to them is missing, and the real crystal can absorb light below these onsets.", "The onsets share the error of HSE06's gap. In our tests on six semiconductors with 4f electrons in the core, HSE06's gap was narrower than the measured one, mostly an edge of absorption, by 0.35 eV on average and by up to 0.6.", "Coordinates of k are in the reciprocal axes of the conventional cell.", "The remaining notes are on the crystal's structure and ground state.", "Sm is calculated as trivalent, with its 4f electrons held in the core, so their moment and levels are left out. Its PAW file is pslibrary's, regenerated with an added f projector that was set by agreement with VASP.", "The gap in r²SCAN is typically 20 to 30% too narrow, by our tests."], "values": {"refractive_index_at_long_wavelengths": 2.67, "electronic_permittivity": 7.1, "refractive_index_at_589_nm": 3.26, "refractive_index_at_589_nm_by_polarisation": {"along a": 4.56, "along b": 2.41, "along c": 2.29}, "birefringence_at_long_wavelengths": 1.103, "birefringence_at_589_nm": 2.274, "abbe_number": null, "onset_of_direct_absorption_at_1_per_μm_eV": 2.34, "onset_above_band_gap_eV": 0.2, "onset_of_direct_absorption_at_10_per_μm_eV": 2.44, "direct_absorption_at_589_nm_per_μm": 0, "efficiency_of_an_ideal_solar_cell_0.5_μm_thick_by_direct_absorption_percent": 14.3}, "structure": {"cell": {"a": 8.408, "b": 3.945, "c": 12.737}, "sites": [["Sm", "2a", 0, 0, 0], ["Sm", "2b", 0.5, 0, 0.0168], ["Sm", "4c", 0.2369, 0, 0.6807], ["O", "2a", 0, 0, 0.5871], ["O", "2b", 0.5, 0, 0.6145], ["O", "4c", 0.2442, 0, 0.0854], ["Se", "2a", 0, 0, 0.3108], ["Se", "4c", 0.3531, 0, 0.3539]], "relaxed_in": "r²SCAN", "starting_structure": "a measured one from the Crystallography Open Database"}, "measured": ["The measured optical gap is about 1.9 eV, at an unstated temperature, by diffuse reflectance, taken here to be of the form with space group Amm2 (Strobel et al., Inorganic Chemistry, 2008). The calculation holds the 4f electrons of Sm in the core, and so leaves out their levels, which may set a measured gap.", "A measured optical gap includes the effect of vibrations, which usually narrow it, by as much as 1 eV in the widest gaps. The exciton's binding lowers it too, and only some calculations include that. It can lie above a calculated one where the gap is indirect or forbidden, or where it is read from a Tauc plot, which depends on the kind of transition that is assumed."], "ground_state": {"method": "r²SCAN", "program": "our DFT code", "energy_above_hull_meV_per_atom": 0, "magnetic_order_without_4f_moments": "none"}, "notes_on_the_results": {"notes": ["Every transition is moved up by 0.50 eV, which makes the least direct gap 2.16 eV, as in HSE06. That is also its band gap, to within 0.02 eV.", "The transition across r²SCAN's least direct gap, at the zone-boundary point k = (0.5, 0, 0), is forbidden or nearly so: its Kane energy 2|p|²/m is under 0.01 eV. The first transition at that point whose mean Kane energy is 1 eV or more lies 0.21 eV higher.", "Some polarisation reaches 1 per μm at 2.32 eV, and at 3.58 eV all of them do, a spread of 1.25 eV. By axis, it is first reached at 2.32 eV along a, 3.52 eV along b and 3.58 eV along c.", "Up to 9 eV, the mean ε₂, smoothed, has peaks of 16 at 2.7 eV and 8.1 at 7.3 eV.", "The mean index rises by 1.7641 from 656 to 486 nm, for an Abbe number of 1.3, which doesn't count, since the crystal absorbs at or near those wavelengths.", "Sunlight (AM1.5G) offers 11.7 mA/cm² above the band gap of 2.14 eV, of which a film 500 nm thick on a mirror, with no reflection at its front, absorbs 8.5. With only the radiative loss of a perfect absorber with that gap, a film's efficiency would be 14.3%."], "on_the_method": {"known_error": "We have no test with 4f electrons held in the core, and in our tests on 54 other crystals with direct gaps over 1.2 eV, it missed the refractive index measured below the gap by 3% on average."}}, "run_times": {"this_property": ["Our DFT code, HSE06 single point with band energies (11 atoms, 48 k-points, bands at 2 k-points): 74 s on 16 vCPUs (AMD EPYC).", "Our DFT code, r²SCAN single point with independent-particle optics, 2 runs (11 atoms, 96 k-points): 28 s (1 k-point for the optics, 38 empty bands) and 3.3 min (62 empty bands) on 4 vCPUs (AMD EPYC).", "Together these used 35 vCPU-minutes."]}}